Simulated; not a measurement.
{"formula": "Sn3S", "space_group": "Pmm2", "property": "lattice thermal conductivity", "of": {"temperature_K": 300}, "method": {"name": "harmonic phonons by finite displacements in r²SCAN+rVV10", "program": "Our DFT code for the forces and phonopy 4.13 for the interpolation, with our own scripts for the force constants and sums", "known_error": "In our tests of r²SCAN, 11 of 136 crystals with a measured structure had an imaginary mode, and in 7 crystals whose lowest mode was at 20i to 73i cm⁻¹, VASP's lay within 9 cm⁻¹ of it."}, "notes": ["The electrons are smeared by 0.15 eV, which weakens any anomaly that comes from the Fermi surface.", "In a metal an imaginary mode can depend on the functional: in our test on a compound without moments, one of about 70i cm⁻¹ in r²SCAN was a real 75 in PBEsol.", "The k-points can move a metal's low modes far: in our tests a denser mesh raised one by half in one metal, and made a large imaginary one real in another.", "The values leave out spin–orbit coupling."], "caution": "Some of these results are doubtful; see the notes after them.", "values": {"conductivity_W_per_m_K": null}, "structure": {"cell": {"a": 4.168, "b": 5.879, "c": 4.324}, "sites": [["Sn", "1a", 0, 0, 0], ["Sn", "1b", 0, 0.5, 0.111], ["Sn", "1c", 0.5, 0, 0.5132], ["S", "1d", 0.5, 0.5, 0.4954]], "relaxed_in": "r²SCAN+rVV10", "starting_structure": "a calculated one from the Alexandria database"}, "ground_state": {"method": "r²SCAN+rVV10", "program": "our DFT code", "energy_above_hull_meV_per_atom": 107, "magnetic_order": "none"}, "notes_on_the_results": {"notes": ["No conductivity was calculated, since the Boltzmann equation needs every phonon to be real.", "The imaginary modes weren't calculated again with more k-points, although too few can make one where the bands are steep.", "There are imaginary modes at 4 of the 8 wavevectors that were calculated. The lowest calculated mode is 91i cm⁻¹ at Γ. It has 50% of its kinetic energy on Sn and 50% on S, and moves the atoms mostly along b. S moves furthest. So the crystal, as calculated, would distort at 0 K, unless zero-point motion prevents it. Heat can make such a structure stable, which harmonic phonons can't show."]}, "run_times": {"this_property": ["Our DFT code, r²SCAN+rVV10 single point (4 atoms, 1,536 k-points): 40 s on 4 vCPUs (AMD EPYC).", "Our DFT code, r²SCAN+rVV10 single point, 34 runs: from 17 s (4 atoms, 1,536 k-points) to 59 s (8 atoms, 768 k-points) on 16 vCPUs (AMD EPYC), summing to 20 min.", "phonopy, phonon spectrum and thermal properties from given force constants (4 atoms): 1 s on 4 vCPUs (Intel Xeon).", "phonopy, phonon density of states from given force constants (4 atoms): 1 s on 4 vCPUs (Intel Xeon).", "Together these used 5.3 vCPU-hours."]}}